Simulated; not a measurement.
{"formula": "NaAlSi3O8", "space_group": "P-1", "property": "effective masses", "method": {"name": "r²SCAN without spin–orbit coupling or phonons, as the bare bands' conductivity masses, averaged over each edge's carriers at 300 K", "program": "The DFT code and BoltzTraP2 26.3.1", "known_error": "We have no test on bands as narrow as its holes', whose masses depend strongly on the functional, and whose real carriers often hop as small polarons, while in our tests the electrons' masses of 12 semiconductors were 8% off HSE06's."}, "notes": ["A carrier's mass is the harmonic mean over directions.", "The distance to the next band is the least at one k-point, among the states within 0.1 eV of the edge.", "Coordinates of k are in the reciprocal axes of the conventional cell.", "The remaining notes are on the crystal's structure and ground state.", "The gap in r²SCAN is typically 20 to 30% too narrow, by our tests."], "values": {"electron_mass_mₑ": 0.5, "electron_masses_by_direction_mₑ": {"at 11° from [01−1]": 0.49, "at 13° from [011]": 0.5, "at 11° from the normal to the bc plane": 0.51}, "electron_density_of_states_mass_mₑ": 0.49, "effective_density_of_conduction_states_at_300_K_per_cm3": 8.7e+18, "conduction_bottom_at": "Γ", "distance_to_the_next_conduction_band_eV": 2.94, "hole_mass_mₑ": 6.5, "hole_masses_by_direction_mₑ": {"at 9° from [111]": 3.0, "at 13° from c": 11, "at 8° from [1−10]": 25}, "hole_density_of_states_mass_mₑ": 8.1, "effective_density_of_valence_states_at_300_K_per_cm3": 5.8e+20, "valence_top_at": "zone-boundary point k = (0.5, 0, −0.5)", "distance_to_the_next_valence_band_eV": 0.0}, "structure": {"cell": {"a": 7.174, "b": 7.429, "c": 7.714, "alpha": 115.16, "beta": 107.47, "gamma": 100.48}, "sites": [["Na", "2i", 0.1448, 0.2747, 0.2521], ["Al", "2i", 0.2077, 0.842, 0.1764], ["Si", "2i", 0.237, 0.1823, 0.8252], ["Si", "2i", 0.3123, 0.5807, 0.7996], ["Si", "2i", 0.3595, 0.7965, 0.5599], ["O", "2i", 0.0338, 0.1225, 0.8656], ["O", "2i", 0.1898, 0.7063, 0.9198], ["O", "2i", 0.2245, 0.3288, 0.7176], ["O", "2i", 0.2599, 0.9683, 0.6704], ["O", "2i", 0.2679, 0.7081, 0.3108], ["O", "2i", 0.278, 0.5902, 0.5848], ["O", "2i", 0.3892, 0.1025, 0.3198], ["O", "2i", 0.4376, 0.317, 0.0538]], "relaxed_in": "r²SCAN", "starting_structure": "a measured one from the Crystallography Open Database"}, "ground_state": {"method": "r²SCAN", "program": "dft", "energy_above_hull_meV_per_atom": 0, "magnetic_order": "none"}, "run_times": {"this_property": ["r²SCAN single point with band energies, 5 runs (26 atoms, 36 k-points): from 12 s (bands at 92 k-points) to 35 s (bands at 320 k-points) on 16 vCPUs (AMD EPYC), summing to 1.8 min.", "BoltzTraP2, band interpolation and Boltzmann transport (26 atoms, 6 bands, 567 irreducible k-points): 7 s on 4 vCPUs (AMD EPYC).", "Together these used 30 vCPU-minutes."]}}